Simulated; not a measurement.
{"formula": "K4H3F", "space_group": "Pm-3m", "property": "refractive index and optical absorption", "method": {"name": "r²SCAN by independent particles, moved to HSE06's gap, without excitons, local fields, phonons or spin–orbit coupling", "program": "dft", "known_error": "In our tests on 54 crystals with direct gaps over 1.2 eV, it missed the refractive index measured below the gap by 3% on average, while Abbe numbers were about a quarter too high, and absorption near the edge was often only half the measured."}, "notes": ["The onsets rest on HSE06's gap, which is too narrow in such halides, and leave out excitons, which lower a real edge and so take back part of that error. In our tests on five, that gap lay from 1.5 eV under the measured edge of absorption to 0.3 above it.", "The remaining notes are on the crystal's structure and ground state.", "The gap in r²SCAN is typically 20 to 30% too narrow, by our tests."], "structure": {"cell": {"a": 5.536}, "sites": [["K", "1a", 0, 0, 0], ["K", "3c", 0, 0.5, 0.5], ["H", "3d", 0.5, 0, 0], ["F", "1b", 0.5, 0.5, 0.5]], "relaxed_in": "r²SCAN", "starting_structure": "a calculated one from the Alexandria database"}, "values": {"refractive_index_at_long_wavelengths": 1.54, "electronic_permittivity": 2.36, "refractive_index_at_589_nm": 1.57, "abbe_number": 24, "onset_of_direct_absorption_at_1_per_μm_eV": 4.56, "onset_above_band_gap_eV": 0.02, "onset_of_direct_absorption_at_10_per_μm_eV": 5.19, "direct_absorption_at_589_nm_per_μm": 0, "efficiency_of_an_ideal_solar_cell_0.5_μm_thick_by_direct_absorption_percent": 0.0}, "ground_state": {"method": "r²SCAN", "program": "dft", "energy_above_hull_meV_per_atom": 9, "magnetic_order": "none"}, "notes_on_the_results": {"notes": ["Every transition is moved up by 0.65 eV, which makes the least direct gap 4.54 eV, as in HSE06. That is also its band gap.", "The transition across r²SCAN's least direct gap, at R, is allowed: its Kane energy 2|p|²/m is 2.80 eV, as a mean over polarisations. That is summed over the 3 transitions within about 0.03 eV of the lowest.", "Up to 12 eV, the mean ε₂, smoothed by 0.1 eV, has 6 peaks, of which the lowest in energy and the most prominent are 2.7 at 6.1 eV, 2.1 at 7.5 eV, 1.7 at 9.3 eV and 1.1 at 11.0 eV."]}, "run_times": {"this_property": ["HSE06 single point (8 atoms, 32 k-points): 5 s on 16 vCPUs (Intel Xeon).", "r²SCAN single point with independent-particle optics (8 atoms, 5×5×5 k-mesh, 56 bands, k·p interpolation between the k-points): 15 s on 4 vCPUs (Intel Xeon).", "r²SCAN single point with independent-particle optics (8 atoms, 5×5×5 k-mesh, 1 k-point for the optics, 18 empty bands): 6 s on 4 vCPUs (Intel Xeon).", "Together these used 2.7 vCPU-minutes."]}}